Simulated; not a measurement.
{"formula": "Ba2BiTaO6", "space_group": "R-3", "property": "Seebeck coefficient against doping and temperature", "of": {"carriers": "electrons"}, "method": {"name": "Boltzmann equation at a constant relaxation time, on r²SCAN's bands with spin–orbit coupling", "program": "The DFT code and BoltzTraP2 26.3.1", "known_error": "In our only tests with gaps over 1 eV in r²SCAN, on three oxides and TiCoSb, whose gaps reach 2.2 eV, it fell short of all 14 measured coefficients, typically by a third."}, "notes": ["BoltzTraP2 interpolated the bands from 245 k-points that symmetry leaves distinct, and misses further points near the edges by about 1 meV.", "Each mass is that of one parabolic band with as many electrons and the same conductivity or Seebeck coefficient.", "The values without an axis are for grains of all orientations side by side.", "While one sign of carrier conducts, the coefficient depends on how the relaxation time changes with energy, and not on its length. The second set of values has scattering in proportion to the density of states, which in doped crystals missed measurements by more, nearly always falling short, and sometimes had the wrong sign.", "The highest power factor is sought among the dopings of 10¹⁷ to 10²¹ per cm³ that give the coefficient the carriers' own sign, and leave the Fermi level within 0.5 eV of the gap.", "Doping only moves the Fermi level in the static crystal's bands, which is crude at 10²¹ per cm³. Phonon drag and polarons are left out, and whether the crystal can be so doped or so heated isn't calculated.", "The remaining notes are on the crystal's structure and ground state.", "With spin–orbit coupling a gap in r²SCAN is usually too narrow, so it needn't be nearer the real one than the gap without."], "structure": {"cell": {"a": 6.094, "c": 14.717}, "sites": [["Ba", "6c", 0, 0, 0.2511], ["Bi", "3a", 0, 0, 0], ["Ta", "3b", 0, 0, 0.5], ["O", "18f", 0.03, 0.4618, 0.2445]], "relaxed_in": "r²SCAN", "starting_structure": "a calculated one from the Materials Project"}, "values": {"net_doping_per_cm3": [1e+18, 1e+19, 1e+20, 1e+21], "seebeck_coefficient_microvolt_per_K": {"300 K": [-514, -318, -146, -50], "600 K": [-623, -426, -238, -95], "900 K": [-688, -490, -297, -129]}, "seebeck_coefficient_with_scattering_by_density_of_states_microvolt_per_K": {"300 K": [-450, -256, -88, -6], "600 K": [-545, -348, -161, -28], "900 K": [-606, -408, -216, -60]}, "seebeck_coefficient_by_axis_microvolt_per_K": {"a": {"300 K": [-515, -320, -148, -52], "600 K": [-626, -429, -241, -98], "900 K": [-691, -494, -300, -132]}, "c": {"300 K": [-512, -316, -142, -47], "600 K": [-618, -420, -232, -91], "900 K": [-682, -484, -291, -125]}}, "conductivity_over_relaxation_time_1e18_per_ohm_m_s": {"300 K": [0.054, 0.53, 5.1, 38], "600 K": [0.046, 0.46, 4.5, 35], "900 K": [0.039, 0.39, 3.8, 31]}, "conductivity_over_relaxation_time_by_axis_1e18_per_ohm_m_s": {"a": {"300 K": [0.05, 0.5, 4.8, 37], "600 K": [0.044, 0.44, 4.3, 34], "900 K": [0.038, 0.38, 3.7, 31]}, "c": {"300 K": [0.061, 0.61, 5.7, 39], "600 K": [0.051, 0.51, 4.8, 36], "900 K": [0.042, 0.42, 4.0, 32]}}, "fermi_level_above_the_conduction_band_bottom_eV": {"300 K": [-0.09, -0.03, 0.06, 0.23], "600 K": [-0.24, -0.12, 0.01, 0.21], "900 K": [-0.42, -0.24, -0.06, 0.18]}, "conductivity_mass_in_electron_masses": {"300 K": [0.52, 0.53, 0.56, 0.75], "600 K": [0.61, 0.61, 0.63, 0.82], "900 K": [0.72, 0.72, 0.74, 0.91]}, "seebeck_mass_in_electron_masses": {"300 K": [1.2, 1.2, 1.3, 1.7], "600 K": [1.4, 1.4, 1.4, 1.7], "900 K": [1.5, 1.5, 1.5, 1.7]}, "highest_power_factor_over_relaxation_time_1e10_W_per_m_K2_s": {"300 K": 11, "600 K": 33, "900 K": 53}, "doping_at_that_power_factor_per_cm3": {"300 K": 2e+20, "600 K": 5e+20, "900 K": 7e+20}, "seebeck_coefficient_at_that_power_factor_microvolt_per_K": {"300 K": -102, "600 K": -128, "900 K": -154}, "gap_of_these_bands_eV": 2.32}, "ground_state": {"method": "r²SCAN", "program": "dft", "energy_above_hull_meV_per_atom": 10, "magnetic_order": "none"}, "notes_on_the_results": {"notes": ["The bands have a gap of 2.32 eV, against a gap of 2.91 eV without spin–orbit coupling.", "Within 0.3 eV of their bottom, the conduction bands have minima at the zone-boundary point k = (0.5, 0, 0.5) (3 valleys) and at the zone-boundary point k = (0, 0, 1.5) (one valley, 0.09 eV higher). Here k is in the reciprocal axes of the conventional cell. Valleys with a barrier of under 15 meV between them count as one.", "The remaining notes are on the crystal's structure and ground state.", "Without spin–orbit coupling, a wide gap in r²SCAN of an oxide of Bi is typically within about 10% of the measured edge of absorption."]}, "run_times": {"this_property": ["r²SCAN+SOC single point with band energies, 3 runs (10 atoms, 4×4×4 k-mesh): from 10 s (bands at 40 k-points) to 19 s (bands at 120 k-points) on 16 vCPUs, summing to 48 s.", "BoltzTraP2, band interpolation and Boltzmann transport (10 atoms, 3 bands, 245 irreducible k-points): 4 s on 4 vCPUs (AMD EPYC).", "BoltzTraP2, band interpolation and search for valleys (10 atoms, 3 bands, 245 irreducible k-points): 3 s on 4 vCPUs (AMD EPYC).", "Together these used 13 vCPU-minutes."]}}